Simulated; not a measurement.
{"formula": "Ca11Fe2N10", "space_group": "Cm", "property": "phonon spectrum", "method": {"name": "harmonic phonons by finite displacements in r²SCAN", "program": "The DFT code for the forces and phonopy 4.13 for the interpolation, with our own scripts for the force constants and sums", "known_error": "In our tests of r²SCAN on magnetic insulators, mostly with a U, the highest optical frequency at Γ, without any longitudinal shift, was typically 1% from the measured one and at worst 35% (17 crystals), and the entropy, which lacks the spins' part, up to 22% too low (4)."}, "notes": ["The force constants are from frozen waves at 6 distinct wavevectors, on a superlattice that is at least 12 Å across.", "The LO–TO splitting is from Born charges and ε∞ found by perturbation theory with PBEsol+U, on the crystal as relaxed in PBEsol+U, with a U of 3.5 eV on Fe, so the longitudinal modes and the highest frequency are less sure than the rest.", "The optical frequencies at Γ are without the shift of the longitudinal modes.", "The sums over the modes are given whether or not the crystal survives to each temperature, and leave out anharmonicity, thermal expansion and the spins' part.", "The forces are those of its calculated ferrimagnetic order at 0 K.", "An instability between the calculated wavevectors could be missed, as could a weak one to a uniform strain.", "The Debye temperature is that of a Debye spectrum with the same mean frequency, and can lie far from the usual one, which rests on the sound waves.", "The dispersion's lines are in the reciprocal axes of the conventional cell, and run from Γ up to the wave that doubles the primitive cell. A point with * is interpolated, which is least sure for the lowest branches, and can make a real mode imaginary. At ζ = 0 the longitudinal modes have their shift for that direction.", "Wavevectors q are in the reciprocal axes of the conventional cell. After ≡ comes the shortest equivalent one.", "The remaining notes are on the crystal's structure and ground state.", "r²SCAN can choose the wrong magnetic order, or give one to a crystal that really has none."], "caution": "The crystal's structure or ground state is in some doubt; see the notes after the results.", "values": {"has_imaginary_modes": false, "highest_frequency_cm-1": 833, "optical_frequencies_at_gamma_cm-1": [49, 75, 90, 90, 106, 138, 139, 153, 162, 164, 167, 171, 176, 184, 184, 191, 192, 197, 201, 203, 205, 214, 215, 218, 228, 230, 233, 236, 242, 258, 265, 270, 274, 280, 283, 285, 288, 297, 298, 303, 305, 323, 328, 352, 366, 370, 370, 377, 382, 388, 389, 400, 404, 426, 445, 451, 460, 489, 523, 560, 751, 756, 780, 785, 793, 821], "highest_longitudinal_frequency_at_gamma_cm-1": 825, "frequencies_at_zone_boundary_cm-1": {"q = (0, 0, 1/2)": [27, 37, 38, 48, 83, 88, 93, 106, 127, 134, 149, 157, 162, 168, 175, 178, 182, 187, 189, 194, 199, 203, 210, 210, 211, 215, 217, 227, 230, 238, 239, 247, 258, 261, 269, 279, 281, 286, 287, 292, 299, 302, 305, 305, 324, 351, 352, 366, 369, 371, 378, 382, 388, 389, 401, 406, 424, 446, 454, 461, 523, 556, 561, 751, 756, 780, 785, 794, 822], "q = (1, 0, 0) ≡ (0, 1, 0)": [59, 70, 74, 103, 106, 117, 123, 131, 134, 136, 147, 149, 154, 158, 159, 164, 172, 180, 184, 191, 196, 199, 200, 209, 213, 217, 225, 228, 233, 237, 238, 248, 248, 252, 258, 261, 265, 267, 274, 287, 295, 297, 308, 311, 313, 316, 324, 357, 380, 388, 390, 396, 400, 401, 413, 425, 431, 447, 448, 466, 486, 495, 537, 777, 792, 796, 797, 826, 833], "q = (1, 0, 1/2) ≡ (0, 1, 1/2)": [59, 73, 99, 100, 103, 112, 121, 123, 131, 134, 142, 144, 154, 164, 167, 168, 177, 178, 181, 187, 196, 198, 202, 206, 212, 221, 224, 227, 233, 236, 239, 246, 247, 252, 261, 263, 265, 271, 275, 281, 294, 302, 307, 309, 313, 317, 324, 357, 379, 388, 389, 396, 401, 406, 413, 419, 431, 448, 449, 468, 486, 493, 537, 777, 792, 797, 797, 826, 832], "q = (1/2, 1/2, 0)": [69, 76, 96, 104, 109, 119, 121, 131, 135, 140, 153, 155, 159, 164, 169, 178, 180, 184, 185, 192, 196, 199, 202, 204, 209, 218, 224, 227, 232, 238, 239, 246, 248, 254, 258, 265, 271, 272, 276, 283, 292, 293, 300, 307, 312, 318, 327, 350, 367, 380, 388, 391, 406, 417, 420, 431, 437, 443, 457, 468, 482, 497, 530, 769, 793, 800, 800, 816, 830], "q = (1/2, 1/2, 1/2)": [72, 77, 98, 102, 109, 118, 120, 124, 136, 148, 149, 157, 158, 164, 166, 172, 181, 185, 191, 194, 197, 201, 202, 208, 210, 216, 223, 227, 230, 235, 238, 247, 252, 254, 258, 264, 270, 272, 278, 284, 286, 293, 298, 308, 315, 319, 326, 350, 367, 380, 389, 392, 400, 416, 425, 430, 441, 447, 448, 466, 489, 497, 528, 769, 793, 799, 801, 816, 829]}, "dispersion_cm-1": {"(ζ, 0, 0)": {"ζ = 0": [0, 0, 0, 58, 75, 90, 90, 107, 138, 141, 154, 162, 166, 167, 176, 176, 184, 185, 192, 193, 197, 201, 203, 209, 214, 215, 218, 228, 230, 233, 236, 242, 258, 265, 270, 274, 282, 285, 288, 291, 297, 298, 303, 305, 323, 329, 352, 370, 370, 373, 382, 388, 389, 400, 401, 409, 426, 451, 460, 485, 490, 523, 561, 756, 763, 785, 793, 810, 825], "ζ = 1/2*": [64, 78, 91, 103, 111, 114, 126, 128, 139, 148, 149, 154, 163, 168, 168, 172, 179, 180, 184, 191, 193, 195, 200, 204, 214, 219, 219, 227, 234, 235, 246, 247, 251, 253, 259, 263, 273, 275, 281, 286, 288, 293, 301, 305, 314, 318, 323, 352, 371, 379, 387, 391, 401, 416, 424, 424, 446, 446, 458, 460, 485, 495, 529, 777, 789, 797, 808, 813, 825], "ζ = 1": [59, 70, 74, 103, 106, 117, 123, 131, 134, 136, 147, 149, 154, 158, 159, 164, 172, 180, 184, 191, 196, 199, 200, 209, 213, 217, 225, 228, 233, 237, 238, 248, 248, 252, 258, 261, 265, 267, 274, 287, 295, 297, 308, 311, 313, 316, 324, 357, 380, 388, 390, 396, 400, 401, 413, 425, 431, 447, 448, 466, 486, 495, 537, 777, 792, 796, 797, 826, 833]}, "(0, ζ, 0)": {"ζ = 0": [0, 0, 0, 49, 78, 90, 90, 106, 139, 139, 153, 162, 164, 167, 171, 182, 184, 184, 191, 196, 197, 201, 204, 205, 214, 215, 219, 228, 230, 233, 236, 242, 258, 265, 272, 279, 280, 283, 285, 288, 297, 298, 303, 305, 324, 328, 358, 366, 370, 377, 378, 388, 389, 399, 404, 423, 442, 445, 451, 461, 489, 523, 560, 751, 766, 780, 793, 820, 821], "ζ = 1/2*": [44, 47, 61, 77, 87, 103, 110, 127, 135, 148, 150, 154, 157, 163, 169, 174, 178, 178, 180, 186, 190, 198, 205, 209, 217, 219, 221, 228, 234, 238, 240, 245, 249, 257, 265, 265, 271, 274, 279, 290, 296, 297, 307, 309, 317, 320, 336, 362, 373, 383, 388, 391, 398, 412, 415, 418, 425, 448, 456, 470, 488, 514, 531, 762, 785, 789, 796, 821, 829], "ζ = 1": [59, 70, 74, 103, 106, 117, 123, 131, 134, 136, 147, 149, 154, 158, 159, 164, 172, 180, 184, 191, 196, 199, 200, 209, 213, 217, 225, 228, 233, 237, 238, 248, 248, 252, 258, 261, 265, 267, 274, 287, 295, 297, 308, 311, 313, 316, 324, 357, 380, 388, 390, 396, 400, 401, 413, 425, 431, 447, 448, 466, 486, 495, 537, 777, 792, 796, 797, 826, 833]}, "(0, 0, ζ)": {"ζ = 0": [0, 0, 0, 49, 75, 90, 90, 114, 138, 142, 153, 162, 165, 167, 174, 176, 184, 185, 191, 192, 197, 201, 203, 206, 214, 215, 218, 228, 231, 233, 239, 245, 258, 265, 270, 274, 280, 285, 285, 288, 297, 298, 303, 323, 327, 346, 352, 367, 370, 371, 378, 382, 388, 389, 400, 406, 426, 445, 454, 460, 523, 548, 561, 751, 756, 780, 785, 794, 822], "ζ = 1/4*": [16, 21, 43, 47, 63, 91, 100, 110, 135, 137, 150, 158, 162, 167, 176, 177, 183, 184, 190, 194, 198, 203, 207, 209, 212, 214, 216, 228, 231, 236, 239, 246, 258, 263, 270, 277, 281, 285, 285, 292, 295, 299, 304, 319, 324, 349, 352, 367, 370, 371, 378, 382, 388, 389, 400, 406, 425, 446, 454, 460, 523, 552, 562, 751, 756, 780, 785, 794, 822], "ζ = 1/2": [27, 37, 38, 48, 83, 88, 93, 106, 127, 134, 149, 157, 162, 168, 175, 178, 182, 187, 189, 194, 199, 203, 210, 210, 211, 215, 217, 227, 230, 238, 239, 247, 258, 261, 269, 279, 281, 286, 287, 292, 299, 302, 305, 305, 324, 351, 352, 366, 369, 371, 378, 382, 388, 389, 401, 406, 424, 446, 454, 461, 523, 556, 561, 751, 756, 780, 785, 794, 822]}}, "density_of_states": {"bin_width_cm-1": 50, "percent_of_modes": [1, 6, 9, 16, 15, 14, 7, 8, 7, 5, 2, 0, 0, 0, 0, 5, 3]}, "mean_frequency_cm-1": 309, "mean_frequency_by_element_cm-1": {"Ca": 212, "Fe": 312, "N": 415}, "debye_temperature_of_the_mean_frequency_K": 593, "widest_gap_cm-1": 189, "branch_groups": [{"branches": 63, "range_cm-1": [0, 562], "kinetic_energy_percent": {"Ca": 52, "N": 40}}, {"branches": 6, "range_cm-1": [751, 833], "kinetic_energy_percent": {"N": 81, "Fe": 18}}], "zero_point_energy_meV_per_atom": 57.5, "vibrational_free_energy_meV_per_atom": {"50 K": 57, "100 K": 56, "200 K": 45, "298 K": 27, "600 K": -69, "1000 K": -251}, "vibrational_entropy_J_per_K_mol_atoms": {"50 K": 1.2, "100 K": 5.3, "200 K": 14.5, "298 K": 22.0, "600 K": 37.5, "1000 K": 49.8}, "isochoric_heat_capacity_J_per_K_mol_atoms": {"50 K": 3.0, "100 K": 9.3, "200 K": 17.0, "298 K": 20.3, "600 K": 23.5, "1000 K": 24.4}, "isochoric_specific_heat_at_298_K_J_per_g_K": 0.675, "mean_on_site_force_constant_N_per_m": {"Ca": 125, "Fe": 513, "N": 175}, "rms_displacement_along_one_axis_at_298_K_Å": {"Ca": 0.094, "Fe": 0.076, "N": 0.098}, "rms_displacement_along_one_axis_at_0_K_Å": {"Ca": 0.05, "Fe": 0.04, "N": 0.062}, "rms_displacement_by_axis_at_298_K_Å": {"Ca": {"a": 0.092, "b": 0.097, "c": 0.093}, "Fe": {"a": 0.077, "b": 0.071, "c": 0.079}, "N": {"a": 0.093, "b": 0.094, "c": 0.106}}}, "structure": {"cell": {"a": 6.299, "b": 10.379, "c": 12.312, "beta": 94.23}, "sites": [["Ca", "2a", 0, 0, 0], ["Ca", "2a", -0.201, 0, 0.6349], ["Ca", "2a", 0.2263, 0, 0.256], ["Ca", "4b", 0.2058, 0.2082, 0.5021], ["Ca", "4b", 0.3261, 0.3067, 0.2484], ["Ca", "4b", 0.4046, 0.1952, 1.0167], ["Ca", "4b", 0.2531, 0.1994, 0.7562], ["Fe", "2a", 0.6388, 0, 0.3856], ["Fe", "2a", 0.5814, 0, 0.8781], ["N", "2a", 0.3119, 0, 0.8886], ["N", "2a", 0.9039, 0, 0.3644], ["N", "4b", 0.1147, 0.1661, 0.1318], ["N", "4b", -0.0391, 0.1978, 0.6321], ["N", "4b", 0.2128, 0.3578, 0.9023], ["N", "4b", 0.5015, 0.1433, 0.3692]], "relaxed_in": "r²SCAN", "starting_structure": "a calculated one from the Materials Project"}, "ground_state": {"method": "r²SCAN", "program": "dft", "energy_above_hull_meV_per_atom": 38, "magnetic_order": "ferrimagnetic", "kind_of_order_is_decided_in_this_method": false}, "notes_on_the_results": {"notes": ["The zone's boundary is listed only where a wave doubles the cell. The softest mode there has 55% of its kinetic energy on Ca, 23% on N and 22% on Fe, and moves the atoms mostly along a.", "The remaining notes are on the crystal's structure and ground state.", "The crystal's relaxation moved far from the starting structure.", "The magnetic order is undecided, since the lowest states are too close to rank with confidence. Its opposed Fe moments are equal, as in an antiferromagnet, and it counts as ferrimagnetic only because no symmetry relates their sites.", "The gap depends on the order: in r²SCAN and on the same k-points, another state, with a net moment of 4.0 μB per formula unit, has a gap that is 0.06 eV narrower.", "Without a U, the gap in r²SCAN of a compound with moments on an open d shell can be several times too narrow."]}, "run_times": {"this_property": ["r²SCAN single point, 329 runs (spin-polarised): from 43 s (23 atoms, 192 k-points) to 11 min (46 atoms, 96 k-points) on 16 vCPUs, summing to 24 h.", "PBEsol+U single point, 5 runs (23 atoms, spin-polarised): from 22 s (18 k-points, light settings) to 2.4 min (32 k-points) on 4 vCPUs, summing to 5.7 min.", "PBEsol+U single point (23 atoms, 108 k-points, spin-polarised): 31 s on 16 vCPUs (AMD EPYC).", "PBEsol+U search for the lowest filling of the orbitals, 2 runs (23 atoms, 9 k-points, spin-polarised, light settings): 14 to 15 s each on 4 vCPUs.", "PBEsol+U relaxation (23 atoms, 50 k-points, spin-polarised, 7 steps): 4.5 min on 4 vCPUs (Intel Xeon Platinum 8259CL).", "PBEsol+U single point with band energies, 2 runs (23 atoms, 108 k-points, spin-polarised): 2.3 min (bands at 5 k-points) and 4.5 min (bands at 108 k-points) on 4 vCPUs (Intel Xeon).", "PBEsol+U DFPT permittivity and Born charges with their ground state (23 atoms, 108 k-points, further k-points of its own for the field's response, spin-polarised): 3.5 min on 16 vCPUs (AMD EPYC).", "phonopy, phonon spectrum and thermal properties from given force constants (23 atoms): 19 s on 4 vCPUs (Intel Xeon).", "phonopy, phonon density of states from given force constants (23 atoms): 6 s on 4 vCPUs (Intel Xeon).", "phonopy, phonon dispersion from given force constants (23 atoms): 3 s on 4 vCPUs (Intel Xeon).", "Together these used 379 vCPU-hours."]}}